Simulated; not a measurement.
{"formula": "SrBi2O6", "space_group": "P-31m", "property": "core-level shift in X-ray photoemission", "of": {"line": "O 1s", "reference": "IrO₂, in space group 136"}, "method": {"name": "r²SCAN without spin–orbit coupling, with a core electron taken out of one atom in a supercell of 54 atoms, and the valence electrons relaxed (ΔSCF). Our own script subtracts the reference crystal's result", "program": "VASP 6.6.1, with our DFT code and pydefect 0.10.1 for a charged supercell's images", "known_error": "In our tests on 16 lines of oxides with a gap, 11 shifts were 0.4 to 1.5 eV above the measured ones, by 1.1 on average, and the others, which were Ti's and those of the narrow-gap Bi₂O₂Se, were up to 0.8 below them."}, "notes": ["The hole leaves the supercell charged. The screening part includes a correction of +0.52 eV for its periodic images, with the electrons' permittivity of 3.2 to 4.5 that our DFT code gives in r²SCAN.", "Counted from the valence band's top, as the known error's measurements of such crystals are too, a shift tells as much of that top as of the atom's charge. Counted from the Fermi level, as most spectra are, the line would lie higher by up to that top's real distance from the conduction band. The top is r²SCAN's, whose error differs between kinds of state, so a small shift between two crystals with unlike tops may be the functional's.", "A positive shift is a higher binding energy than the reference's. The initial-state part is from the level's depth in the ground state, and the screening part is positive where the hole is screened less well than in the reference. Satellites, vibrations and surfaces are left out.", "The level's depth is from the crystal's own cell, and the screening part from two runs of the supercell with the same settings, with the hole and without. There the hole's atom is a species of its own, and the others may have softer PAW files.", "The reference was calculated at its measured structure.", "The remaining notes are on the crystal's structure and ground state.", "The gap in r²SCAN is typically 20 to 30% too narrow, by our tests."], "caution": "The crystal's structure or ground state is in some doubt; see the notes after the results.", "structure": {"cell": {"a": 5.571, "c": 5.368}, "sites": [["Sr", "1a", 0, 0, 0], ["Bi", "2d", "1/3", "2/3", 0.5], ["O", "6k", 0.3707, 0, 0.283]], "relaxed_in": "r²SCAN", "starting_structure": "a measured one from the Crystallography Open Database"}, "values": {"binding_energy_from_the_valence_band_top_eV": 527.53, "binding_energy_shift_eV": -2.47, "initial_state_part_eV": -3.5, "screening_part_eV": 1.03, "counted_from": "the valence band's top", "reference_counted_from": "the Fermi level"}, "ground_state": {"method": "r²SCAN", "program": "our DFT code", "energy_above_hull_meV_per_atom": 21, "magnetic_order": "none"}, "notes_on_the_results": {"notes": ["The remaining notes are on the crystal's structure and ground state.", "Learned potentials relaxed some other structures of this formula and put them higher, and DFT didn't calculate them, so one may still be lower."]}, "run_times": {"this_property": ["Our DFT code, r²SCAN DFPT permittivity and Born charges with their ground state (9 atoms, 150 k-points, 288-point k-mesh for the field's response in a reduced basis): 52 s on 16 vCPUs (AMD EPYC).", "pydefect, image-charge correction: 2 s on 4 vCPUs (AMD EPYC).", "Its runs, timed or not, include those on its reference."]}}